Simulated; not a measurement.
{"formula": "ZrNiAl2", "space_group": "R-3m", "property": "magnetic ground state among collinear orders", "method": {"name": "r²SCAN", "program": "dft", "known_error": "On metals of V to Ni other than oxides and halides in our tests, it told rightly whether a magnet has a net moment or is an antiferromagnet in 82 of 96, made strong magnets' net moments 14% too large on average, and gave moments to 13 of 22 that have no magnetic order. Its competing phases and elements may have used any of our builds. Put on one zero, their energies agreed within 0.13 meV per atom in nine of ten, but about one magnetic run in fifty ended in another state."}, "notes": ["The moments are spins alone, and a site's is that within a sphere whose radius is about 0.4 of its atom's shortest bond.", "A label such as Zr2 counts that element's sites, in the structure's order.", "Moments that are too large can reverse the polarisation's sign, as they do in iron.", "In our tests r²SCAN made most magnetic metals' net moments too large, a few by over half. A weak moment can be several times too large, and even a large one may not be real."], "caution": "Some of these results are doubtful; see the notes after them.", "structure": {"cell": {"a": 5.21, "c": 23.804}, "sites": [["Zr", "3a", 0, 0, 0], ["Zr", "6c", 0, 0, 0.144], ["Ni", "3b", 0, 0, 0.5], ["Ni", "6c", 0, 0, 0.3348], ["Al", "18h", 0.1659, 0.8341, 0.2519]], "relaxed_in": "r²SCAN", "starting_structure": "a calculated one from the Alexandria database"}, "values": {"magnetic_order": "ferromagnetic", "kind_of_order_is_decided_in_this_method": false, "net_moment_μB_per_formula_unit": 0.45, "magnetisation_T": 0.085, "site_moments_μB": {"Zr2": 0.28, "Ni1": 0.39}, "spin_polarisation_at_fermi_level_percent": -11, "list_of_orders": [{"order": "parallel spins", "energy_meV_per_magnetic_atom": 0}, {"order": "spins opposed in none of the Zr2–Zr2 pairs at 3.20 Å and all at 6.86 Å", "energy_meV_per_magnetic_atom": 1.1}, {"order": "spins opposed in 1/3 of the Zr2–Zr2 pairs at 3.20 Å and none at 6.86 Å (no moment on Ni)", "energy_meV_per_magnetic_atom": 17.7}, {"order": "no moments", "energy_meV_per_magnetic_atom": 18.0}]}, "ground_state": {"method": "r²SCAN", "program": "dft", "energy_above_hull_meV_per_atom": 41}, "notes_on_the_results": {"notes": ["By their coarse meshes of k-points, the list's energies can be several meV off.", "The polarisation is averaged over about 0.1 eV, and is negative since it favours the minority spin.", "Another structure of this formula, one from Alexandria in space group Cmcm, lies 35 meV per atom below the crystal.", "The magnetic order is undecided, since the lowest states are too close to rank with confidence. One of them has opposed spins and no net moment, and the values are for another. DFT often gives a metal weak moments that the real one lacks, so this one's may not be real.", "This is the lowest state found from 11 collinear starts. The list's distances and energies, per magnetic atom, are from rougher runs with fewer k-points, on the structure relaxed from parallel spins. With the full k-points, and relaxed only where that promised a gain, the best other state lies 1.4 meV per magnetic atom higher. The atoms that count as magnetic here are 2/3 of the Zr and 1/3 of the Ni."]}}